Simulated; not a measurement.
{"formula": "Cs2ZnCl4", "space_group": "Pnma", "property": "spin–orbit splittings at the band edges", "method": {"name": "r²SCAN with spin–orbit coupling", "program": "dft", "known_error": "In our tests on 11 semiconductors with no atom heavier than tellurium, r²SCAN's split-off energies were typically 5% under the measured ones (in Carrier and Wei, arXiv:cond-mat/0403409), while its gaps are usually too narrow, and its spin splittings have had only one test against measurement (Sakano et al., arXiv:1205.3005)."}, "notes": ["The bands, and so the gap, were made self-consistent with spin–orbit coupling, with no atom moved.", "The crystal has an inversion, which with time reversal keeps every level twofold, so no band's spins are split.", "The remaining notes are on the crystal's structure and ground state.", "The gap of a halide in r²SCAN+rVV10 is typically 25 to 35% too narrow, by our tests."], "caution": "The crystal's structure or ground state is in some doubt; see the notes after the results.", "values": {"r²SCAN_gap_without_the_coupling_eV": 5.42, "r²SCAN_gap_with_the_coupling_eV": 5.4, "valence_top_at": "Γ", "conduction_bottom_at": "Γ", "valence_spin_splitting_meV": 0, "valence_spin_splitting_coefficient_α_eV_Å": 0, "conduction_spin_splitting_meV": 0, "conduction_spin_splitting_coefficient_α_eV_Å": 0}, "structure": {"cell": {"a": 9.736, "b": 7.266, "c": 12.682}, "sites": [["Cs", "4c", 0.0255, 0.25, 0.1695], ["Cs", "4c", 0.3592, 0.25, 0.8978], ["Zn", "4c", 0.2613, 0.25, 0.5793], ["Cl", "4c", 0.1891, 0.25, 0.41], ["Cl", "4c", 0.4914, 0.25, 0.6046], ["Cl", "8d", 0.1699, -0.0028, 0.6544]], "relaxed_in": "r²SCAN+rVV10", "starting_structure": "a calculated one from the Materials Project"}, "ground_state": {"method": "r²SCAN+rVV10", "program": "dft", "energy_above_hull_meV_per_atom": 0, "magnetic_order": "none"}, "notes_on_the_results": {"notes": ["Without the coupling, neither edge is a threefold level that lies clear of the other bands, so no split-off energy is given.", "The remaining notes are on the crystal's structure and ground state.", "Learned potentials relaxed some other structures of this formula and put them higher, and DFT didn't calculate them, so one may still be lower."]}, "run_times": {"this_property": ["r²SCAN single point (28 atoms, 12 k-points): 21 s on 4 vCPUs (AMD EPYC).", "r²SCAN single point (28 atoms, 54 k-points): 17 s on 16 vCPUs (AMD EPYC).", "r²SCAN single point with band energies (28 atoms, 12 k-points, bands at 47 k-points): 25 s on 16 vCPUs (AMD EPYC).", "r²SCAN single point with band energies (28 atoms, 12 k-points, bands at 4 k-points): 28 s on 4 vCPUs (AMD EPYC).", "r²SCAN+SOC single point with band energies (28 atoms, 12 k-points, with a search for the band edges over many further k-points): 41 s on 16 vCPUs (AMD EPYC).", "Together these used 25 vCPU-minutes."]}}